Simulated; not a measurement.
{"formula": "C13H22O3", "space_group": "P2_1", "property": "Bader charges", "method": {"name": "r²SCAN+rVV10, with Bader's analysis of the density", "program": "our DFT code", "known_error": "In our tests on over 100 crystals, our DFT code's and VASP's mean charges of an element differed by 0.01 e in the median, and by about 0.3 e at most, in perchlorates, where our DFT code's match a calculation with all the electrons."}, "notes": ["Sites are numbered by element in the order of the structure's list, and are given only where an element's atoms differ by 0.05 e or more.", "A Bader charge is not an oxidation state: in a salt it's usually smaller, and in an alloy it also counts how the atoms share the space.", "Our own script averages the atoms' charges, and gives any maximum of the density on a bond between two like atoms of a non-metal or metalloid to those atoms.", "The remaining notes are on the crystal's structure and ground state.", "In a crystal of molecules, the gap in r²SCAN+rVV10 was typically 35 to 45% narrower than by G₀W₀ in our tests."], "structure": {"cell": {"a": 8.267, "b": 7.103, "c": 9.847, "beta": 105.72}, "sites": [["C", "2a", 0.0079, 0, 0.3708], ["C", "2a", 0.0938, 0.7922, 0.7614], ["C", "2a", 0.1024, 0.4938, 0.8919], ["C", "2a", 0.1266, 0.5798, 0.7556], ["C", "2a", 0.1615, 0.2914, 0.9169], ["C", "2a", 0.3107, 0.5486, 0.7452], ["C", "2a", 0.3241, 0.6087, 0.5988], ["C", "2a", 0.3342, 0.2064, 0.6741], ["C", "2a", 0.3363, 0.7404, 0.2655], ["C", "2a", 0.347, 0.282, 0.925], ["C", "2a", 0.3922, 0.3517, 0.7919], ["C", "2a", 0.4062, 0.5457, 0.2786], ["C", "2a", 0.4121, 0.8618, 0.17], ["H", "2a", -0.0008, 0.3473, 0.6192], ["H", "2a", 0.0305, 0.0066, 0.1106], ["H", "2a", 0.0012, 0.5622, 0.5302], ["H", "2a", 0.0284, 0.317, 0.2191], ["H", "2a", 0.0883, 0.1984, 0.834], ["H", "2a", 0.0923, 0.8623, 0.6625], ["H", "2a", 0.1328, 0.0337, 0.3597], ["H", "2a", 0.1417, 0.2407, 0.0159], ["H", "2a", 0.1723, 0.5783, 0.9822], ["H", "2a", 0.1905, 0.8595, 0.8455], ["H", "2a", 0.2047, 0.1635, 0.6607], ["H", "2a", 0.1999, 0.731, 0.2272], ["H", "2a", 0.2509, 0.5152, 0.5169], ["H", "2a", 0.2708, 0.7499, 0.5757], ["H", "2a", 0.3485, 0.2563, 0.5733], ["H", "2a", 0.3684, 0.8024, 0.3711], ["H", "2a", 0.3876, 0.6481, 0.8213], ["H", "2a", 0.362, 0.8132, 0.0613], ["H", "2a", 0.3693, 1.0064, 0.1735], ["H", "2a", 0.396, 0.1388, 0.9479], ["H", "2a", 0.4153, 0.3689, 1.0143], ["H", "2a", 0.4471, 0.208, 0.3589], ["O", "2a", 0.3246, 0.4011, 0.2715], ["O", "2a", 0.4285, 0.0322, 0.706], ["O", "2a", 0.4902, 0.6054, 0.5838]], "relaxed_in": "r²SCAN+rVV10", "starting_structure": "a measured one from the Crystallography Open Database"}, "values": {"mean_charges_e": {"C": 0.21, "H": 0.04, "O": -1.19}, "charges_of_unlike_sites_e": {"C1": -0.03, "C2": -0.03, "C3": 0.02, "C4": 0.08, "C5": 0.02, "C6": 0.01, "C7": 0.52, "C8": 0.41, "C9": -0.01, "C10": 0.02, "C11": 0.05, "C12": 1.61, "C13": 0.01, "H1": -0.01, "H2": -0.01, "H3": -0.01, "H4": 0.04, "H5": -0.02, "H6": -0.01, "H7": 0.02, "H8": 0.02, "H9": -0.01, "H10": -0.01, "H11": 0.04, "H12": 0.04, "H13": 0.01, "H14": 0.02, "H15": 0.07, "H16": 0.1, "H17": 0.0, "H18": -0.01, "H19": 0.03, "H20": -0.01, "H21": -0.01, "H22": 0.61, "O1": -1.25, "O2": -1.15, "O3": -1.18}, "mean_basin_volumes_Å3": {"C": 7.5, "H": 6.1, "O": 15.4}}, "ground_state": {"method": "r²SCAN+rVV10", "program": "our DFT code", "energy_above_hull_meV_per_atom": 107, "magnetic_order": "none"}, "notes_on_the_results": {"notes": ["The remaining notes are on the crystal's structure and ground state.", "Its volume ends 5% smaller than in the measured structure from which it began. The calculation leaves out thermal and zero-point expansion."]}, "run_times": {"this_property": ["Our DFT code, r²SCAN+rVV10 single point with Bader charges (76 atoms, 72 k-points): 34 s on 16 vCPUs (AMD EPYC)."]}}